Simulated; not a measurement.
{"material": "amorphous Sb₅₈Ga₆Te₃₀S₆", "family": "infrared chalcogenide glasses", "design": {"base": "Sb", "second": "S", "second_percent": 6, "third": "Te", "third_percent": 30, "fourth": "Ga", "fourth_percent": 6}, "nominal_atomic_percent": {"Ga": 6.0, "S": 6.0, "Sb": 58.0, "Te": 30.0}, "method": "One cell of this glass, which learned potentials quenched from the melt and DFT then relaxed. One cell's values scatter about the glass's. The melts were cooled under a load, which was chosen to bring six trial glasses near their measured densities. So fast a quench leaves more disorder than a real glass has, and the composition may really crystallise or unmix. VASP then calculated the cells in r²SCAN+rVV10 at one k-point, without spin. A cell counts as relaxed if no force is over 0.15 eV/Å. A learned potential proposes how the ions follow a strain or a field, and directions in which it slides are pinned. That can leave one cell's modulus a fifth too high. The moduli are Voigt's averages, an upper bound. Neighbours are counted within 0.4 Å of the sum of their covalent radii but not across four-membered rings, and their means are over the atoms. The mean bond length averages each kind of bond's median. The formation energy is from the elements' crystals and molecules, whose runs had their own cutoff and k-meshes, with no correction. The electrons' responses are plain r²SCAN's. The spectrum is of independent electrons on a finer mesh, with the empty bands raised by HSE06's shift. Tauc's line is fitted where α is 100,000 to 400,000 per cm. The index is at 1550 nm, from that spectrum alone. The index leaves out the defects' absorption, below the Tauc gap or under 0.25 eV in r²SCAN. A nearly gapless cell's index can be a fifth from the others'.", "check_against_measurements": {"summary": "Against measurements on chalcogenide films and glasses, this method's mean error, and its root-mean-square error in a change, were: density 3% low and 4% (32 cases, and 1 with no value); Young's modulus 14% low and 20% (32 cases); index 7% high and 11% (18 cases); dielectric constant κ 4% high and 24% (8 cases, and 2 with no value); Tauc gap 22% low and 29% (27 cases). Over amorphous materials of all sorts, they were 1% high and 2% for 50 bond lengths, and 1% high and 13% for 53 coordination numbers. Between like materials the Tauc gap did no better than predicting no change. There were too few cases to judge dielectric constant κ. No formation energy or thermal conductivity was compared.", "properties": {"density": {"bar": "met", "least_change_taken_as_resolved": "10%"}, "Young's modulus": {"bar": "missed, with an error in a change of 20%, against a bar of 13% and 44% for predicting no change", "least_change_taken_as_resolved": "22%"}, "refractive index": {"bar": "missed, with an error in a change of 11%, against a bar of 3.5% and 22% for predicting no change", "least_change_taken_as_resolved": "13%"}, "mean bond length": {"bar": "missed, with an error in a change of 2.7% among films, against a bar of 2% and 22% for predicting no change", "least_change_taken_as_resolved": "4%"}, "mean coordination number": {"bar": "missed, with an error in a change of 13% (15% among films), against a bar of 10% and 69% for predicting no change", "least_change_taken_as_resolved": "17%"}}, "failed": {"Tauc gap, between like materials": "an error in a change of 29%, against a bar of 9% and 24% for predicting no change"}}, "atoms_in_the_cell": {"Ga": 6, "S": 6, "Sb": 58, "Te": 30}, "density_g_per_cm3": 5.864, "youngs_modulus_gpa": 27.768, "mean_coordination": 2.86, "mean_bond_length_angstrom": 2.827, "formation_energy_ev_per_atom": -0.015, "refractive_index": 5.395, "bulk_modulus_gpa": 21.213, "shear_modulus_gpa": 10.832, "hse06_gap_between_levels_at_gamma_ev": 0.32, "failures": ["It gave no response to a field. Its gap in r²SCAN is under 0.25 eV, which is too narrow for a finite field."], "structure_from_the_learned_potential": {"cubic_cell_side_angstrom": 14.609, "positions_angstrom": {"Ga": [[5.344, 5.482, 9.878], [2.051, 6.946, 6.106], [13.568, 8.443, 8.038], [10.455, 8.518, 8.496], [3.371, 4.494, 12.103], [1.858, 5.179, 3.214]], "S": [[5.636, 4.542, 11.937], [3.004, 5.146, 5.157], [2.995, 5.264, 9.913], [11.808, 8.932, 6.587], [2.714, 2.414, 12.678], [12.261, 8.139, 9.96]], "Sb": [[4.53, 8.208, 2.8], [6.353, 0.197, 13.148], [5.183, 5.691, 1.042], [4.43, 2.117, 8.607], [11.206, 4.906, 9.284], [1.541, 1.799, 10.539], [6.261, 7.682, 13.81], [13.488, 2.175, 3.58], [12.981, 2.013, 6.536], [0.164, 7.119, 11.996], [13.148, 12.047, 9.094], [13.911, 11.685, 4.753], [8.576, 7.873, 12.076], [1.681, 12.205, 10.886], [5.593, 2.469, 0.19], [8.192, 8.15, 5.439], [9.151, 1.145, 13.019], [5.72, 0.558, 6.487], [3.701, 12.867, 12.866], [11.38, 5.438, 12.818], [6.586, 1.741, 10.637], [13.901, 12.208, 0.605], [5.892, 11.412, 4.033], [11.76, 0.872, 9.657], [6.76, 1.301, 2.62], [9.245, 6.842, 1.333], [11.596, 11.472, 6.63], [5.676, 13.335, 1.839], [12.031, 10.407, 11.27], [4.328, 8.764, 11.744], [11.996, 2.463, 12.158], [12.136, 4.786, 6.597], [8.688, 4.969, 11.957], [5.627, 6.673, 5.049], [9.92, 11.516, 3.669], [9.703, 4.42, 5.146], [9.505, 2.634, 9.39], [13.104, 1.944, 0.217], [1.789, 0.921, 5.234], [7.076, 10.212, 7.241], [14.394, 14.298, 11.619], [11.064, 4.458, 0.946], [10.817, 7.434, 3.668], [8.26, 3.588, 14.446], [1.742, 7.581, 2.062], [10.577, 2.294, 3.314], [1.866, 11.355, 2.283], [2.047, 7.667, 9.833], [5.41, 11.417, 11.013], [7.894, 9.574, 2.977], [3.174, 10.155, 4.703], [13.471, 6.088, 1.258], [3.408, 13.378, 6.306], [6.101, 10.211, 0.492], [0.457, 4.084, 14.439], [8.537, 2.252, 6.694], [9.98, 13.598, 10.937], [10.571, 0.135, 0.709]], "Te": [[14.567, 9.99, 12.618], [10.335, 0.352, 5.519], [2.236, 3.091, 1.78], [0.722, 14.576, 14.319], [2.9, 13.893, 2.623], [3.088, 10.471, 14.379], [0.62, 8.476, 4.523], [7.762, 12.566, 5.795], [2.47, 6.462, 13.642], [6.261, 7.913, 9.868], [9.188, 10.679, 9.131], [7.56, 11.249, 12.826], [11.615, 12.709, 13.456], [11.993, 9.775, 2.572], [3.974, 8.418, 7.089], [8.683, 12.658, 1.377], [4.85, 2.324, 4.42], [0.241, 6.196, 7.888], [0.67, 10.336, 8.193], [6.091, 4.323, 7.703], [7.576, 14.021, 9.339], [1.082, 2.701, 7.309], [10.865, 8.26, 13.893], [12.79, 13.579, 2.918], [14.492, 13.831, 6.527], [14.164, 3.847, 10.805], [9.003, 6.419, 8.248], [3.514, 13.729, 9.133], [7.206, 5.147, 2.955], [13.838, 5.038, 3.867]]}}, "structure_relaxed_by_dft": {"cubic_cell_side_angstrom": 14.823, "positions_angstrom": {"Ga": [[5.475, 5.604, 10.014], [2.062, 6.989, 6.167], [13.82, 8.565, 8.13], [10.63, 8.642, 8.611], [3.418, 4.63, 12.154], [1.934, 5.221, 3.222]], "S": [[5.689, 4.567, 12.043], [3.012, 5.162, 5.213], [3.109, 5.511, 9.979], [12.0, 9.106, 6.734], [2.775, 2.529, 12.745], [12.478, 8.266, 10.052]], "Sb": [[4.595, 8.22, 2.899], [6.369, 0.247, 13.26], [5.316, 5.701, 1.296], [4.612, 2.195, 8.707], [11.434, 5.032, 9.328], [1.531, 1.854, 10.69], [6.127, 7.543, 14.048], [13.694, 2.303, 3.729], [13.183, 2.402, 6.645], [0.25, 7.288, 12.011], [13.376, 12.224, 9.183], [14.104, 11.917, 5.007], [8.573, 7.972, 12.516], [1.759, 12.37, 10.983], [5.78, 2.591, 0.122], [8.122, 8.34, 5.654], [9.197, 1.04, 13.119], [5.758, 0.698, 6.415], [3.716, 12.977, 13.045], [11.544, 5.65, 13.145], [6.715, 1.814, 10.754], [14.068, 12.403, 0.642], [5.914, 11.786, 4.046], [12.018, 0.889, 9.949], [6.886, 1.369, 2.576], [9.369, 6.926, 1.543], [11.748, 11.647, 6.769], [5.888, 13.596, 1.721], [12.233, 10.508, 11.322], [4.324, 8.997, 11.755], [12.144, 2.546, 12.407], [12.318, 5.168, 6.606], [8.884, 5.049, 12.22], [5.632, 6.686, 5.241], [9.97, 11.697, 3.666], [9.877, 4.32, 5.288], [9.819, 2.691, 9.515], [13.254, 1.884, 0.165], [1.775, 0.809, 5.296], [7.068, 10.342, 7.698], [14.684, 14.462, 11.768], [11.215, 4.676, 1.052], [10.725, 7.545, 3.985], [8.508, 3.548, 14.635], [1.871, 7.642, 2.105], [10.796, 2.282, 3.406], [2.077, 11.606, 2.252], [2.241, 7.935, 9.905], [5.457, 11.626, 11.078], [7.829, 9.802, 3.196], [3.211, 10.433, 4.643], [13.707, 6.169, 1.236], [3.525, 13.628, 6.471], [6.007, 10.067, 0.596], [0.426, 4.094, 14.618], [8.808, 2.118, 6.856], [10.152, 13.812, 11.083], [10.594, 0.016, 0.622]], "Te": [[14.745, 10.119, 12.732], [10.427, 0.239, 5.447], [2.219, 3.111, 1.758], [0.685, 14.786, 14.517], [3.118, 14.177, 2.536], [3.169, 10.524, 14.462], [0.765, 8.61, 4.528], [7.616, 12.658, 6.113], [2.409, 6.519, 13.737], [6.479, 8.002, 10.142], [9.389, 10.79, 9.304], [7.464, 11.149, 13.027], [11.851, 12.883, 13.677], [11.982, 9.846, 2.823], [4.08, 8.307, 7.21], [8.817, 12.63, 1.226], [4.805, 2.345, 4.251], [0.225, 6.286, 7.938], [0.633, 10.541, 8.156], [6.352, 4.356, 7.919], [7.802, 14.277, 9.507], [1.102, 2.697, 7.354], [11.065, 8.384, 14.13], [13.013, 13.679, 2.948], [14.538, 14.162, 6.632], [14.306, 3.863, 11.026], [9.165, 6.547, 8.431], [3.506, 14.057, 9.289], [7.494, 5.165, 3.054], [14.092, 5.15, 3.841]]}}, "run_times": ["melt and quench on a learned NEP in LAMMPS, and an anneal on PET-MAD-S 1.6, 6 runs (100 atoms): 898 to 1,168 s each on 4 vCPUs (AMD EPYC).", "r²SCAN+rVV10 relaxation in VASP, 6 runs (100 atoms): 703 to 1,466 s each on 16 vCPUs (AMD EPYC, Intel Xeon).", "a step, with no result, 4 runs: 116 to 14,931 s each on 16 vCPUs (AMD EPYC).", "r²SCAN+rVV10 elastic constants in VASP, 6 runs (100 atoms): 1,025 to 2,136 s each on 16 vCPUs (AMD EPYC).", "HSE06 levels in VASP, 4 runs (100 atoms): 193 to 251 s each on 16 vCPUs (AMD EPYC, Intel Xeon).", "r²SCAN optical spectrum in VASP, 4 runs (100 atoms): 513 to 861 s each on 16 vCPUs (AMD EPYC)."]}